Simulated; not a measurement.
{"formula": "BaSrCuO3", "space_group": "Immm", "property": "random alloy", "of": {"alloy": "(Ba1-xSrx)2CuO3", "x": 0.5}, "method": {"name": "r²SCAN on a special quasirandom cell of 60 atoms, at 0 K and without the entropy of mixing; the gap is HSE06's without spin–orbit coupling, from that cell's highest filled level to its lowest empty one", "program": "The DFT code, and icet 4.0 for the arrangement", "known_error": "In our tests on nine magnetic oxides of copper, HSE06's gap was always wider than the measured one, by 1.4 eV on average."}, "notes": ["The gap is that of one small arrangement, whose outermost levels may lie on a few atoms, so it can differ in a larger cell.", "Without a U, r²SCAN's gap in a compound with moments on an open d shell can be several times too narrow, or missing.", "r²SCAN can choose the wrong magnetic order for an end member, or give one to a crystal that really has none.", "The distances are means over each shared site's 7 nearest atoms."], "structure": {"cell": {"a": 3.668, "b": 4.008, "c": 12.861}, "sites": [[{"Ba": 0.5, "Sr": 0.5}, "4i", 0, 0, 0.3538], ["Cu", "2a", 0, 0, 0], ["O", "2d", 0.5, 0, 0.5], ["O", "4i", 0, 0, 0.1507]], "relaxed_in": "r²SCAN", "starting_structure": "one between the relaxed Ba2CuO3 and Sr2CuO3, both begun in the structure of Ba2CuO3, which is a calculated one from the Materials Project"}, "values": {"band_gap_eV": 2.78, "mixing_energy_meV_per_atom": 15.7, "interaction_parameter_eV_per_shared_site": 0.188, "formation_energy_eV_per_atom": -2.237, "net_spin_moment_μB_per_atom": 0.0, "mean_sizes_of_spin_moments_in_atomic_spheres_μB": {"Cu": 0.43}, "density_g_per_cm3": 5.91, "volume_Å3_per_atom": 15.76, "volume_above_vegards_law_percent": 0.3, "mean_nearest_neighbour_distances_Å": {"Ba–O": 2.72, "Sr–O": 2.63}}, "ground_state": {"method": "r²SCAN", "program": "dft", "energy_above_hull_meV_per_atom": 16}, "notes_on_the_results": {"notes": ["The cell's spins were started in the antiferromagnetic order that was found for Sr2CuO3. No other start was tried, so a lower state may exist, and a real alloy's spins may be disordered. The mixing energy is taken from each end member's own lowest state, which for Ba2CuO3 is antiferromagnetic.", "The structure is the supercell's average, in Ba2CuO3's symmetry, and the atoms lie up to 0.18 Å from its sites. A learned potential took the relaxation's first steps, and DFT finished it.", "The formation energy is relative to fcc Sr (ferromagnetic in r²SCAN, unlike the real metal; the moments lower it by about 8 meV per atom), bcc Ba, fcc Cu and O₂ molecules.", "Another structure of this formula, one from Alexandria in space group C2/m, lies 9 meV per atom below the crystal. That structure has a formation energy of −2.246 eV per atom and 15.7 Å³ per atom, and is listed with 12 atoms in its primitive cell. On its own mesh of k-points, that structure's gap is 1.1 eV in r²SCAN (a full calculation may find another magnetic order, and a gap that differs by about 1 eV)."]}, "run_times": {"this_property": ["r²SCAN single point, 18 runs: from 6 s (6 atoms, 432 k-points, light settings) to 41 s (12 atoms, 144 k-points, spin-polarised, light settings) on 4 vCPUs, summing to 4.2 min.", "r²SCAN single point, 10 runs (spin-polarised): from 6 s (12 atoms, 144 k-points, light settings) to 3.9 min (60 atoms, 48 k-points) on 16 vCPUs, summing to 5.8 min.", "r²SCAN relaxation, 4 runs (6 atoms): from 10 s (392 k-points, 5 steps) to 19 s (392 k-points, 4 steps) on 4 vCPUs, summing to 57 s.", "r²SCAN relaxation, 5 runs (spin-polarised): from 7 s (12 atoms, 90 k-points, 6 steps) to 3.5 min (60 atoms, 36 k-points, 4 steps) on 16 vCPUs, summing to 4.4 min.", "r²SCAN relaxation (12 atoms, 90 k-points, spin-polarised, 7 steps): 3.6 min on 16 vCPUs (Intel Xeon).", "r²SCAN single point, 2 runs (12 atoms, 200 k-points, spin-polarised): 56 to 86 s each on 16 vCPUs (Intel Xeon).", "r²SCAN single point with band energies, 8 runs (spin-polarised): from 9 s (12 atoms, 200 k-points, bands at 41 k-points) to 8.3 min (60 atoms, 48 k-points, bands at 76 k-points) on 16 vCPUs, summing to 23 min.", "The learned potential PET-MAD, first guess at the structure, which DFT may not use (6 atoms): 14 s on 4 vCPUs (Intel Xeon).", "The learned potential PET-OMat, relaxations of the shaken end members, with the choice of their supercell (60 atoms): 25 s on 4 vCPUs (Intel Xeon).", "icet and the learned potential PET-OMat, search for a special quasirandom structure, and its relaxation to start DFT from (60 atoms): 28 s on 4 vCPUs (Intel Xeon).", "HSE06 single point with band energies (60 atoms, 6 k-points, bands at 3 k-points, spin-polarised): 3.9 min on 32 vCPUs (AMD EPYC).", "Together these used 13 vCPU-hours.", "Its runs, timed or not, include those on its pure end members."]}}